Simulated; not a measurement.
{"formula": "Cs3ZnH5", "space_group": "I4/mcm", "property": "dielectric response", "method": {"name": "r²SCAN perturbation theory, at 0 K", "program": "dft", "known_error": "In our tests against measurements, in r²SCAN, electronic permittivities of main-group and closed-shell compounds were typically 4% too high (65 crystals), and static ones under 20 were 4% off (85, mostly measured at room temperature)."}, "notes": ["The indices and the reflectance, at normal incidence, hold well below the gap and above the vibrations, and the polarisability is by Clausius and Mossotti's relation. A single permittivity is a mean over directions, and the single index and the reflectance follow from the mean electronic permittivity. The principal indices are listed lowest first, and the birefringence is their spread.", "Tensors have x along a and y in the plane of a and b, and a Born tensor is that of the atom at its site's listed position, with a row for each direction of the field. An element's sites are numbered in the structure's order.", "The listed frequencies are harmonic, at Γ and transverse, with each degenerate set given once. Stability away from Γ wasn't calculated.", "The remaining notes are on the crystal's structure and ground state.", "The gap in r²SCAN is typically 20 to 30% too narrow, by our tests."], "caution": "Some of these results are doubtful; see the notes after them.", "values": {"static_permittivity": 8.44, "electronic_permittivity": 3.09, "ionic_permittivity": 5.36, "refractive_index": 1.76, "principal_refractive_indices": [1.748, 1.748, 1.774], "birefringence": 0.026, "reflectance_below_the_gap": 0.075, "electronic_polarisability_Å3_per_formula_unit": 20.3, "static_permittivity_tensor": [[8.65, 0, 0], [0, 8.65, 0], [0, 0, 8.03]], "electronic_permittivity_tensor": [[3.06, 0, 0], [0, 3.06, 0], [0, 0, 3.15]], "born_charges_e": [{"site": "Cs1", "mean": 1.19, "tensor": [[1.22, 0, 0], [0, 1.22, 0], [0, 0, 1.15]]}, {"site": "Cs2", "mean": 1.15, "tensor": [[1.12, 0.03, 0], [0.03, 1.12, 0], [0, 0, 1.21]]}, {"site": "Zn", "mean": 0.85, "tensor": [[0.8, 0, 0], [0, 0.8, 0], [0, 0, 0.97]]}, {"site": "H1", "mean": -1.1, "tensor": [[-1.09, 0.06, 0], [-0.06, -1.09, 0], [0, 0, -1.11]]}, {"site": "H2", "mean": -0.81, "tensor": [[-0.79, -0.14, -0.16], [-0.14, -0.79, -0.16], [-0.16, -0.16, -0.86]]}], "infrared_active_frequencies_cm-1": [38, 59, 60, 87, 98, 300, 531, 553, 598, 621, 675, 1420, 1423], "permittivity_that_each_adds": [0.84, 0.0, 0.0, 1.55, 0.83, 0.0, 0.47, 0.76, 0.28, 0.49, 0.0, 0.09, 0.05], "other_optical_frequencies_cm-1": [19, 46, 49, 53, 55, 56, 58, 78, 88, 105, 316, 320, 328, 628, 648, 648, 681, 690, 714, 733, 1419, 1429, 1505, 1507], "highest_polar_longitudinal_frequency_cm-1": 1464}, "structure": {"cell": {"a": 8.246, "c": 12.206}, "sites": [["Cs", "4a", 0, 0, 0.25], ["Cs", "8h", 0.1781, 0.6781, 0], ["Zn", "4b", 0, 0.5, 0.25], ["H", "4c", 0, 0, 0], ["H", "16l", 0.1149, 0.6149, 0.3297]], "relaxed_in": "r²SCAN", "starting_structure": "a calculated one from the Materials Project"}, "ground_state": {"method": "r²SCAN", "program": "dft", "energy_above_hull_meV_per_atom": 0, "magnetic_order": "none"}, "notes_on_the_results": {"notes": ["Of the 5.36 that the ions add to the mean permittivity, 1.55 comes from the vibration at 87 cm⁻¹ (kinetic energy 74% Zn and 22% Cs), 0.84 from that at 38 cm⁻¹ (97% Cs) and 0.83 from that at 98 cm⁻¹ (76% Zn and 20% Cs). The polar vibrations' mean frequency, weighted by what each adds and taken over inverse squares, is 78 cm⁻¹.", "The lowest optical vibration's kinetic energy is 93% Cs, and the highest one's 100% H.", "The lowest frequency is too near zero to tell whether the crystal would distort, since for such a vibration a real one under 20 cm⁻¹ can't be told from an imaginary one.", "The structure's symmetry forbids piezoelectricity."]}, "run_times": {"this_property": ["r²SCAN DFPT Γ-point phonons, permittivity and Born charges with their ground state (18 atoms, 3×3×3 k-mesh, further k-points of its own for the field's response): 28 s on 16 vCPUs (AMD EPYC)."]}}